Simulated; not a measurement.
{"material": "AlN with La on 16.7% of the cation sites, with the dopants filling whole columns along c, stress-free", "series": ["AlN with 8 La on cation sites, in a cell of 48 formula units, stress-free: the dopants' arrangement changes", "AlN with 8 X on cation sites, in a cell of 48 formula units, with the dopants filling whole columns along c, stress-free: the element X changes", "AlN with n La on cation sites, in a cell of 48 formula units, with the dopants filling whole columns along c, stress-free: the number n changes"], "method": "Plane-wave PAW DFT in our DFT code, with static nuclei, in a neutral periodic cell of 48 formula units, Al40La8N48. Structures were searched with the learned potential PET-MAD, which also proposed the steps, and relaxed on r²SCAN+rVV10's forces at the k-point (¼, ¼, ¼). Values in r²SCAN, PBEsol and LDA are each relaxed again in that functional, on its own lattice, and HSE06's are single points on the r²SCAN+rVV10 structures. Energies, gaps and charges are taken on four k-points that include Γ, after a search for lower electronic states, which also tries spin in the main method, and in the others if the gap is narrow. A gap is between the last filled and the first empty level there, a defect's included. The smooth cutoff is centred at 570 eV, or 510 eV in HSE06. The cell's size and c/a are free, and it keeps its hexagonal shape. Coordinations are Hoppe's effective ones, with their weighted bond lengths. The dopants' and vacancies' sites aren't searched again in the reversed state, so it can differ in energy. Uniform reversal is a climbing elastic band on which the columns of atoms along c are held in step. The atoms are otherwise free. A barrier is its top over the starting state. That top wasn't tested for a second unstable direction, so a lower way may lie beside it. The polarisation is half the charge that a reversal moves along c, by Berry phases. Those phases, and the images' and the reversed state's energies, are at (¼, ¼, ¼). The steepest slope is the field along c at which the band's own path would run downhill throughout. Nothing is relaxed in a field, so it only estimates the intrinsic coercive field. Real films switch by nuclei and moving walls, at lower fields. The free path holds no atoms, and its barrier depends on the cell's size. It was searched with PET-MAD, on which its way between the saddles rests. The other methods have only the saddle that is highest in the main one.", "known_errors": ["The checks against measurements give mean differences, for r²SCAN+rVV10 unless another method is named. Our marks were set beforehand. A value's is in brackets, and changes between compositions or stresses have to be within 50% of their size, with 80% going the right way.", "The polarisation, against the remanent one of AlScN, AlBN, AlYN, AlGdN, GaScN and ZnMgO films: 7% off on 15 values (mark 10%); the changes are 37% off; 6 of 6 go the right way. This met our marks.", "The steepest slope of a uniform reversal's energy against its polarisation, in stress-free cells, against alloy films' coercive fields: 4.0 times as large on 9 values (mark 50%). This missed our marks. In clamped AlScN it's 6 times. Films switch by nuclei and moving walls.", "That slope's relative changes, against those of coercive fields: the changes are 39% off; 12 of 14 go the right way. This met our marks.", "Barriers have no measured values. Other dopants weren't checked, nor the effects of vacancies.", "VASP's r²SCAN+rVV10 differs by 1% on 6 barriers (of 228 meV per formula unit on average).", "In undoped crystals, on 24 barriers (of 409 meV per formula unit on average), the differences from the RPA are 3% for r²SCAN+rVV10, 4% for r²SCAN, 8% for PBEsol, 4% for LDA and 2% for HSE06.", "The free path is searched twice, the second time harder, and the lower sound one is kept. ", "Our DFT code warns that the Berry phases' mesh is coarse, but 2×2×4 k-points changed 7 polarisations by 0.2% at most.", "Another quasi-random arrangement of the dopants changed 12 uniform barriers by 4% on average, and 19 meV per formula unit at most."], "starting_state": {"r²SCAN+rVV10": {"a_A": 3.243, "c_A": 5.187, "c_over_a": 1.6, "mean_u": 0.383, "least_and_most_buckling_of_a_column_A": [0.1, 0.8], "volume_per_cation_site_A3": 23.62, "by_element": {"Al": {"coordination": 3.9, "bond_A": 1.91, "bader_charge_e": 2.48}, "La": {"coordination": 4.5, "bond_A": 2.4, "bader_charge_e": 1.84}, "N": {"coordination": 3.4, "bond_A": 1.915, "bader_charge_e": -2.38}}}, "gap_eV": {"r²SCAN+rVV10": 2.95, "HSE06": 3.73}}, "uniform_reversal": {"by the layered hexagonal structure": {"motion": "Each buckled layer flattens, and buckles the other way.", "barrier_meV_per_formula_unit": {"r²SCAN+rVV10": 348.7, "r²SCAN": 357.3, "PBEsol": 293.6, "LDA": 295.0, "HSE06": 348.2}, "polarisation_uC_per_cm2": {"r²SCAN+rVV10": 120.9, "r²SCAN": 120.4, "PBEsol": 120.0, "LDA": 122.1}, "reversed_state's_energy_meV_per_formula_unit": {"r²SCAN+rVV10": -0.1, "r²SCAN": -0.1, "PBEsol": -0.2, "LDA": -0.2}, "no_field": "In r²SCAN+rVV10, r²SCAN, PBEsol and LDA the band takes another way, or is too irregular for one.", "r²SCAN+rVV10": {"anions'_mean_travel_against_the_cations_A": 1.214, "effective_charge_of_an_anion_over_that_travel_e": -2.94, "images": {"charge_switched_uC_per_cm2": [0.0, 2.6, 5.0, 10.6, 19.0, 32.1, 50.2, 75.6, 108.6, 131.9, 165.9, 191.0, 209.6, 222.7, 231.2, 236.9, 239.3, 241.9], "energy_meV_per_formula_unit": [0.0, 20.9, 48.4, 85.4, 140.7, 211.3, 281.6, 333.9, 348.9, 348.9, 334.5, 283.6, 212.1, 141.5, 85.9, 48.6, 21.3, -0.1], "largest_force_left_eV_per_A": 0.04}}, "top": {"r²SCAN+rVV10": {"a_A": 3.507, "c_A": 4.241, "c_over_a": 1.209, "mean_u": 0.4893, "least_and_most_buckling_of_a_column_A": [0.01, 0.06], "volume_per_cation_site_A3": 22.59, "by_element": {"Al": {"coordination": 4.4, "bond_A": 1.961, "bader_charge_e": 2.51}, "La": {"coordination": 4.4, "bond_A": 2.363, "bader_charge_e": 1.78}, "N": {"coordination": 4.0, "bond_A": 1.976, "bader_charge_e": -2.38}}}, "gap_eV": {"r²SCAN+rVV10": 2.18, "HSE06": 2.89}}}}, "lowest_free_path_found": {"search": "PET-MAD relaxed 10 paths, towards 1 reversed state. The one that was kept, by its r²SCAN+rVV10 top, began as the route by the layered hexagonal structure, taken by single columns. It has 19 high summits in PET-MAD, of which r²SCAN+rVV10 refined 1.", "barrier_meV_per_formula_unit": {"r²SCAN+rVV10": 85.3, "r²SCAN": 80.9, "PBEsol": 81.8, "LDA": 86.2, "HSE06": 80.0}, "r²SCAN+rVV10": {"barrier_eV_per_cell": 4.09, "barrier_over_the_lowest_uniform_one": 0.24, "columns_at_the_top": {"under a fifth of the way": 8, "on their way": 1, "over four fifths of the way": 15}}, "top": {"r²SCAN+rVV10": {"a_A": 3.252, "c_A": 5.264, "c_over_a": 1.618, "mean_u": 0.5309, "least_and_most_buckling_of_a_column_A": [-0.82, 0.79], "volume_per_cation_site_A3": 24.11, "by_element": {"Al": {"coordination": 3.9, "bond_A": 1.905, "bader_charge_e": 2.48}, "La": {"coordination": 4.3, "bond_A": 2.386, "bader_charge_e": 1.84}, "N": {"coordination": 3.4, "bond_A": 1.912, "bader_charge_e": -2.38}}}, "gap_eV": {"r²SCAN+rVV10": 2.72, "HSE06": 3.5}}}, "changes": {"from": "AlN with La on 16.7% of the cation sites, stress-free", "the barrier to uniform reversal by the layered hexagonal structure, in meV per formula unit": {"r²SCAN+rVV10": 16.6, "r²SCAN": 20.0, "PBEsol": 16.0, "LDA": 11.0, "HSE06": 23.5, "methods_agree_on_the_sign": "yes"}, "the barrier on the lowest free path found, in meV per formula unit": {"r²SCAN+rVV10": 41.2, "r²SCAN": 40.5, "PBEsol": 37.3, "LDA": 39.9, "HSE06": 39.9, "methods_agree_on_the_sign": "yes"}, "the polarisation that reverses by the layered hexagonal structure, in μC/cm²": {"r²SCAN+rVV10": -1.4, "r²SCAN": -1.5, "PBEsol": -1.1, "LDA": -1.0, "methods_agree_on_the_sign": "yes"}}, "r²SCAN+rVV10_structure_at_the_top_by_the_layered_hexagonal_structure": {"cell_A": [[10.521, 0.0, 0.0], [0.0, 12.149, 0.0], [0.0, 0.0, 8.482]], "fractional_positions": {"Al": "0.9874 0.0226 0.9735; 0.1607 0.2624 0.9735; 0.0017 0.1778 0.2234; 0.1440 0.4283 0.2242; 0.9874 0.0226 0.4735; 0.1607 0.2624 0.4735; 0.0017 0.1778 0.7234; 0.1440 0.4283 0.7242; 0.9916 0.5002 0.9737; 0.1630 0.7531 0.9736; 0.0188 0.6658 0.2231; 0.1196 0.9178 0.2242; 0.9916 0.5002 0.4737; 0.1630 0.7531 0.4736; 0.0188 0.6658 0.7231; 0.1196 0.9178 0.7242; 0.5081 0.2119 0.9741; 0.3104 0.1679 0.2244; 0.5081 0.2119 0.4741; 0.3104 0.1679 0.7244; 0.5010 0.7489 0.9739; 0.3229 0.7015 0.2236; 0.5476 0.9033 0.2244; 0.5010 0.7489 0.4739; 0.3229 0.7015 0.7236; 0.5476 0.9033 0.7244; 0.6840 0.9982 0.9733; 0.8350 0.2468 0.9734; 0.6769 0.1541 0.2235; 0.8423 0.4040 0.2237; 0.6840 0.9982 0.4733; 0.8350 0.2468 0.4734; 0.6769 0.1541 0.7235; 0.8423 0.4040 0.7237; 0.6766 0.4683 0.9744; 0.9281 0.8019 0.9735; 0.8445 0.9310 0.2233; 0.6766 0.4683 0.4744; 0.9281 0.8019 0.4735; 0.8445 0.9310 0.7233", "La": "0.3254 0.9780 0.9727; 0.4845 0.3889 0.2218; 0.3254 0.9780 0.4727; 0.4845 0.3889 0.7218; 0.3462 0.5181 0.9713; 0.3462 0.5181 0.4713; 0.6966 0.6594 0.2217; 0.6966 0.6594 0.7217", "N": "0.9864 0.0225 0.2177; 0.1599 0.2651 0.2179; 0.0023 0.1772 0.4679; 0.1432 0.4175 0.4675; 0.9864 0.0225 0.7177; 0.1599 0.2651 0.7179; 0.0023 0.1772 0.9679; 0.1432 0.4175 0.9675; 0.9851 0.5071 0.2178; 0.1633 0.7640 0.2176; 0.0145 0.6617 0.4675; 0.0961 0.8964 0.4676; 0.9851 0.5071 0.7178; 0.1633 0.7640 0.7176; 0.0145 0.6617 0.9675; 0.0961 0.8964 0.9676; 0.2602 0.0174 0.2219; 0.4988 0.1917 0.2170; 0.3245 0.1884 0.4676; 0.5476 0.3633 0.4705; 0.2602 0.0174 0.7219; 0.4988 0.1917 0.7170; 0.3245 0.1884 0.9676; 0.5476 0.3633 0.9705; 0.2763 0.5440 0.2201; 0.4908 0.7619 0.2169; 0.3299 0.7149 0.4671; 0.5424 0.9044 0.4674; 0.2763 0.5440 0.7201; 0.4908 0.7619 0.7169; 0.3299 0.7149 0.9671; 0.5424 0.9044 0.9674; 0.6843 0.9958 0.2176; 0.8343 0.2448 0.2179; 0.6809 0.1530 0.4678; 0.8441 0.4067 0.4679; 0.6843 0.9958 0.7176; 0.8343 0.2448 0.7179; 0.6809 0.1530 0.9678; 0.8441 0.4067 0.9679; 0.6863 0.4706 0.2176; 0.8927 0.7815 0.2169; 0.6016 0.6178 0.4705; 0.8403 0.9331 0.4675; 0.6863 0.4706 0.7176; 0.8927 0.7815 0.7169; 0.6016 0.6178 0.9705; 0.8403 0.9331 0.9675"}}, "run_times": ["one route's r²SCAN+rVV10 relaxations and elastic bands in our DFT code, with starts and steps from PET-MAD (96 atoms): 980 s on 8 vCPUs (AMD EPYC).", "a search for paths with PET-MAD, and its r²SCAN+rVV10 saddles in our DFT code, 2 runs (96 atoms): 1,563 to 4,885 s each on 16 vCPUs (Intel Xeon).", "r²SCAN+rVV10 single points in our DFT code, with a search for lower electronic states and Bader charges (96 atoms): 609 s on 8 vCPUs (Intel Xeon).", "the phases, bands and saddle relaxed again in r²SCAN, in our DFT code, with steps from PET-MAD (96 atoms): 713 s on 8 vCPUs (Intel Xeon).", "r²SCAN single points in our DFT code, with a search for lower electronic states (96 atoms): 58 s on 8 vCPUs (AMD EPYC).", "the phases, bands and saddle relaxed again in PBEsol, in our DFT code, with steps from PET-MAD (96 atoms): 921 s on 8 vCPUs (Intel Xeon).", "PBEsol single points in our DFT code, with a search for lower electronic states (96 atoms): 39 s on 8 vCPUs (AMD EPYC).", "the phases, bands and saddle relaxed again in LDA, in our DFT code, with steps from PET-MAD (96 atoms): 654 s on 8 vCPUs (Intel Xeon).", "LDA single points in our DFT code, with a search for lower electronic states (96 atoms): 58 s on 8 vCPUs (Intel Xeon).", "HSE06 single points in our DFT code, with a search for lower electronic states (96 atoms): 827 s on 16 vCPUs (Intel Xeon).", "r²SCAN+rVV10 single points in our DFT code, with a search for lower electronic states and Berry phases (96 atoms): 376 s on 8 vCPUs (Intel Xeon).", "r²SCAN single points in our DFT code, with a search for lower electronic states and Berry phases (96 atoms): 297 s on 8 vCPUs (Intel Xeon).", "PBEsol single points in our DFT code, with a search for lower electronic states and Berry phases (96 atoms): 169 s on 8 vCPUs (Intel Xeon).", "LDA single points in our DFT code, with a search for lower electronic states and Berry phases (96 atoms): 203 s on 8 vCPUs (Intel Xeon)."]}